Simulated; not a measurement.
{"formula": "TiIrGa", "space_group": "P-62m", "property": "plasma frequency and Fermi velocity", "method": {"name": "r²SCAN", "program": "The DFT code and BoltzTraP2 26.3.1", "known_error": "In our tests on 28 metals, its plasma frequencies missed the measured ones by 13% in the median and were mostly too high, most of all in the magnets Fe and FeSn, at 1.7 and 2.6 times the measured."}, "notes": ["BoltzTraP2 interpolated the bands from 144 irreducible k-points. The sums over the Fermi surface are at 300 K, without spin–orbit coupling. The plasma frequency is Drude's, unscreened. All electrons are taken to have one mean free path λ, which isn't calculated. Correlations that make electrons heavier are left out."], "caution": "Some of these results are doubtful; see the notes after them.", "structure": {"cell": {"a": 7.228, "c": 2.981}, "sites": [["Ti", "3f", 0.38, 0, 0], ["Ir", "1a", 0, 0, 0], ["Ir", "2d", "1/3", "2/3", 0.5], ["Ga", "3g", 0.7114, 0, 0.5]], "relaxed_in": "r²SCAN", "starting_structure": "a calculated one from the Alexandria database"}, "values": {"plasma_frequency_eV": 1.38, "rms_fermi_velocity_1e5_m_per_s": 2.9, "resistivity_times_mean_free_path_1e-16_ohm_m2": 78.4, "lowest_plasma_frequency_eV": 1.06, "highest_plasma_frequency_eV": 1.51, "resistivity_times_mean_free_path_along_best_axis_1e-16_ohm_m2": 67.6, "resistivity_times_mean_free_path_along_worst_axis_1e-16_ohm_m2": 115}, "ground_state": {"method": "r²SCAN", "program": "dft", "energy_above_hull_meV_per_atom": 0, "magnetic_order": "none"}, "notes_on_the_results": {"notes": ["The plasma frequency is 1.51 eV in the ab plane and 1.06 along c, with a root mean square of 1.38. On their own k-mesh, these sums have 0.13 states per eV and atom at the Fermi level.", "The resistivity times λ is 67.6 × 10⁻¹⁶ Ω m² in the ab plane and 115 along c, with a harmonic mean of 78.4.", "In this method it has few carriers, whose number rests on a slight overlap of the bands, so these figures are only rough."]}, "run_times": {"this_property": ["r²SCAN single point with band energies, 2 runs (9 atoms, 468 k-points): 25 s (bands at 72 k-points) and 33 s (bands at 144 k-points) on 4 vCPUs (AMD EPYC).", "r²SCAN single point with band energies (9 atoms, 468 k-points, bands at 320 k-points): 20 s on 16 vCPUs (AMD EPYC).", "BoltzTraP2, band interpolation and Boltzmann transport, 2 runs (9 atoms): 3 s (6 bands, 72 irreducible k-points) and 4 s (7 bands, 144 irreducible k-points) on 4 vCPUs (AMD EPYC).", "Together these used 9.7 vCPU-minutes."]}}